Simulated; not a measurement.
{"formula": "ZrCl3", "space_group": "P6_3/mcm", "property": "relaxed structure and ground state", "method": {"name": "PBEsol", "program": "dft", "in_general": "The crystal is relaxed with density functional theory in a plane-wave PAW code, using PBEsol, a GGA functional, with spin. DFT starts from a learned potential's guess (PET-MAD or PET-OMat) where that lies near the starting structure, and from the starting structure too where the guess goes far. A few collinear magnetic orders are tried wherever a moment survives, and the relaxation keeps the starting symmetry unless such an order lowers it. All this is at 0 K, for perfectly ordered crystals, without zero-point energy, spin–orbit coupling, a Hubbard U or long-range dispersion forces.", "caveats": ["This is the usual hexagonal ZrCl₃. We have no sound measured structure of a monoclinic one."]}, "notes": ["This is the lowest state found from seven collinear starts."], "caution": "Some of these results are doubtful; see the notes after them.", "values": {"volume_Å3_per_atom": 29.38, "density_g_per_cm3": 2.79, "formation_energy_eV_per_atom": -1.842, "band_gap_eV": 0.0, "magnetic_order": "none"}, "structure": {"cell": {"a": 6.724, "c": 6.003}, "sites": [["Zr", "2b", 0, 0, 0], ["Cl", "6g", 0.3025, 0, 0.25]], "relaxed_in": "PBEsol", "starting_structure": "a calculated one from the Materials Project", "before_relaxation": {"space_group": "P6_3/mcm", "cell": {"a": 6.536, "c": 6.049}, "sites": [["Zr", "2b", 0, 0, 0], ["Cl", "6g", 0.3141, 0, 0.25]]}}, "notes_on_the_results": {"notes": ["Relaxed ZrCl₃: space group P6_3/mcm, 8 atoms in the primitive cell, 29.38 Å³ per atom, 2.79 g/cm³", "Neighbours: Zr has 6 Cl at 2.53 Å and 2 Zr at 3.00 Å [ZrCl₆ octahedron]. Cl has 2 Zr at 2.53 Å (73° apart).", "The strongest bonds, judged by their lengths, form chains, and the shortest contact between those is Cl–Cl at 4.01 Å.", "Formation energy: −1.842 eV per atom, from hcp Zr (space group P6_3/mmc) and Cl₂ molecules.", "Magnetism: no moments.", "With fewer k-points, parallel spins kept moments of up to 0.1 μB, which their final run lost.", "Band gap (PBEsol): none, so it is a metal. The density of states at the Fermi level, averaged over about 0.1 eV, is 0.35 per eV per atom."]}, "run_times": {"this_calculation": ["PBEsol single point, 14 runs: from 3 s (8 atoms, 5×5×5 k-mesh, light settings) to 14 s (16 atoms, 108 k-points, spin-polarised, light settings) on 4 vCPUs (AMD EPYC), summing to 78 s.", "PBEsol relaxation (8 atoms, 6×6×6 k-mesh, spin-polarised, 7 steps): 13 s on 4 vCPUs (AMD EPYC).", "PBEsol relaxation, 2 runs (8 atoms, 576 k-points, spin-polarised, 6 steps): 9 to 27 s each on 16 vCPUs.", "PBEsol single point with band energies, 2 runs (8 atoms, 5×5×5 k-mesh): 4 s (bands at 23 k-points) and 5 s (bands at 69 k-points) on 4 vCPUs (AMD EPYC).", "PBEsol single point with band energies (8 atoms, 5×5×5 k-mesh, bands at 264 k-points): 8 s on 16 vCPUs (AMD EPYC).", "Together these used 18 vCPU-minutes."]}}